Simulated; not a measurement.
{"material": "R-3m MoB₂(10-14) on Pnma Co₂Si(001)", "family": "joints between two conductors", "design": {"substrate": "Co2Si", "film": "MoB2", "fit": 1}, "method": "One abrupt interface between two stoichiometric slabs in vacuum, at 0 K, with the film strained to the substrate. Indices are on the axes of each space group's standard setting. Each crystal was relaxed beforehand in r²SCAN+rVV10 in VASP. The learned potential PET-MAD ranked its faces and endings, and with D3 chose the arrangement, and but for magnetic metals and some other magnets set the film's thinning and inner displacements and each slab's far face, which DFT holds as they are. r²SCAN+rVV10 in our DFT code (PAW, 480 eV, dipole correction) relaxed up to 6 Å on each side of the interface, and the same atoms of each slab alone, for up to three pairs of endings. The values are those of the pair with the highest work of separation less the cost of its two cuts, which is the potential's less what the bare slabs gain in DFT.", "check_against_measurements": {"summary": "The works were compared with published values for 30 pairs. The 6 pairs of solid elements, whose values rest on estimated surface energies, were 0.27 J/m² off (root mean square), but the 24 of a metal on a carbide, nitride or boride, mostly measured as liquid drops and then raised by 28% (the median by which the solid metals' calculated surface energies exceed their liquids' measured surface tensions), were 1.3 J/m² too high on average, and their differences hardly beat predicting none (1.15 against 1.26 J/m²). The work functions of 41 faces, nearly all of elements, were 0.31 eV off, and 0.11 eV too low on average. Works between other compounds, and the distance, are unchecked. About a fifth of the library was added after this comparison: most of its magnets, ordered alloys and semimetals, every crystal of over 24 atoms, and those with Pr, Nd or a noble gas.", "properties": {"work of separation": {"bar": "missed, with an error in a change of 1.18 J/m², against a bar of 0.45 and 1.44 for predicting no change", "least_change_taken_as_resolved": "1.45 J/m²"}, "contact potential": {"bar": "missed, with an error in a change of 0.41 eV, against a bar of 0.30 and 0.82 for predicting no change", "least_change_taken_as_resolved": "0.45 eV"}}}, "warnings": ["Co₂Si is taken to have no magnetic order, and so has no spin here, whether or not r²SCAN would give it a moment.", "Nothing tests how far the two crystals would react in time, or whether this interface could be grown. Other faces, endings or oxygen contents can give very different values."], "substrate": {"formula": "Co2Si", "space_group": "Pnma", "lattice_lengths_A": [4.798, 3.659, 6.982], "face": "(001)", "cells_in_the_ending": 1, "outer_planes_before_relaxing": "CoSi, Co at 1.1 Å, Co at 1.5 Å, CoSi at 2.4 Å", "on_the_relaxed_bare_face": "each element's outermost atom lies at a depth of 0.0 Å for Co and 0.2 Å for Si", "bare_work_function_eV": 4.78}, "film": {"formula": "MoB2", "space_group": "R-3m", "lattice_lengths_A": [3.009, 3.009, 20.905], "face": "(10-14)", "cells_in_the_ending": 1, "outer_planes_before_relaxing": "MoB₂, MoB₂ at 1.0 Å, MoB₂ at 2.4 Å", "on_the_relaxed_bare_face": "each element's outermost atom lies at a depth of 0.0 Å for B and 0.1 Å for Mo", "note": "The lattice lengths are the unstrained crystal's, and the bare levels the strained film's.", "bare_work_function_eV": 4.86}, "fit": "3 cells of MoB₂(10-14) on 4 of Co₂Si(001), with [12-3-1] along [1-20], in 70.2 Å² and 186 atoms; the film is strained by +4.9% and −4.7% in the plane and +0.0% along its normal", "values": {"work_of_separation_J_per_m2": 4.0, "shortest_distance_across_A": 1.98, "contact_potential_eV": 0.08}, "standard_errors": {}, "definitions": {"work_of_separation_J_per_m2": "The energy to part the interface into two relaxed slabs, with the film still strained.", "shortest_distance_across_A": "The shortest distance between an atom of the substrate and one of the film.", "contact_potential_eV": "The film's work function less the substrate's, on the bare faces that join."}, "search": ["the learned potential PET-MAD, with D3's dispersion, relaxed 32 placings, and has a work of separation of 4.35 J/m² for this one", "Co₂Si ends, before relaxing and in one cell of its face, in CoSi, Co at 1.1 Å, Co at 1.5 Å, CoSi at 2.4 Å", "MoB₂ ends, before relaxing and in one cell of its face, in MoB₂, MoB₂ at 1.0 Å, MoB₂ at 2.4 Å"], "other_endings": [], "bonding": "shortest distance across 1.98 Å (B–Co, the film's atom first); contacts within 1.17 times their covalent radii and 0.7 Å of both atoms' shortest: B–Co 17.1 per nm² at 1.98–2.37 Å, B–Si 5.7 per nm² at 2.07–2.18 Å, Mo–Co 8.5 per nm² at 2.31–3.00 Å, Mo–Si 8.5 per nm² at 2.60–2.76 Å", "structure": {"cell_A": [[7.319, 4.798, 0.0], [-7.319, 4.798, 0.0], [0.0, 0.0, 38.4]], "symbols": "Co Si Co Co Si Co Co Si Co Co Si Co Co Si Co Co Si Co Co Si Co Co Si Co Co Si Co Co Si Co Co Si Co Co Si Co Co Si Co Co Si Co Co Si Co Co Si Co Co Si Co Co Si Co Co Si Co Co Si Co Co Si Co Co Si Co Co Si Co Co Si Co Co Si Co Co Si Co Co Si Co Co Si Co Co Si Co Co Si Co Co Si Co Co Si Co B Mo B B Mo B B Mo B B Mo B B Mo B B Mo B B Mo B B Mo B B Mo B B Mo B B Mo B B Mo B B Mo B B Mo B B Mo B B Mo B B Mo B B Mo B B Mo B B Mo B B Mo B B Mo B B Mo B B Mo B B Mo B B Mo B B Mo B B Mo B B Mo B B Mo B", "substrate_atoms": 96, "positions_from_the_learned_potential_A": [[-2.75, 6.2, 7.05], [4.57, 3.73, 7.21], [-0.92, 4.98, 7.97], [-0.92, 7.41, 8.32], [-2.75, 6.3, 9.24], [4.57, 3.97, 9.5], [-0.92, 5.61, 10.34], [-0.91, 8.12, 10.62], [-2.74, 7.02, 11.44], [4.57, 4.62, 11.87], [-0.91, 5.75, 12.64], [-0.91, 8.02, 12.92], [-2.74, 6.37, 13.83], [4.57, 3.84, 14.11], [-0.92, 4.99, 14.88], [-0.9, 7.39, 15.34], [-2.73, 6.28, 16.11], [4.61, 3.96, 16.43], [-0.91, 5.65, 17.24], [-0.89, 8.19, 17.66], [-2.74, 7.04, 18.44], [4.73, 4.68, 18.8], [-0.91, 5.92, 19.42], [-1.02, 8.09, 20.09], [0.91, 1.4, 7.05], [0.91, 3.73, 7.21], [-4.58, 4.98, 7.97], [2.74, 2.61, 8.32], [0.91, 1.5, 9.24], [0.91, 3.97, 9.5], [-4.58, 5.61, 10.34], [2.74, 3.32, 10.62], [0.92, 2.22, 11.44], [0.91, 4.62, 11.87], [-4.57, 5.75, 12.64], [2.74, 3.22, 12.92], [0.91, 1.57, 13.83], [0.91, 3.84, 14.11], [-4.58, 4.96, 14.86], [2.75, 2.56, 15.26], [0.91, 1.47, 16.11], [0.89, 3.99, 16.39], [-4.57, 5.62, 17.22], [2.72, 3.22, 17.37], [0.93, 2.22, 18.41], [0.79, 4.62, 18.86], [-4.58, 5.98, 19.36], [2.85, 3.73, 19.5], [0.91, 6.2, 7.05], [0.91, 8.53, 7.21], [2.74, 4.98, 7.97], [2.74, 7.41, 8.32], [0.91, 6.3, 9.24], [0.91, 8.77, 9.5], [2.74, 5.61, 10.34], [-4.57, 3.32, 10.62], [0.92, 7.02, 11.44], [-6.4, 4.62, 11.87], [2.74, 5.75, 12.64], [-4.57, 3.22, 12.92], [0.91, 6.37, 13.83], [0.91, 8.64, 14.11], [2.75, 4.98, 14.9], [2.75, 7.37, 15.35], [0.94, 6.27, 16.14], [0.92, 8.78, 16.41], [2.72, 5.52, 17.36], [-4.57, 3.34, 17.61], [0.92, 7.02, 18.41], [-6.33, 4.58, 18.78], [2.72, 6.06, 19.56], [-4.55, 3.48, 20.05], [4.57, 6.2, 7.05], [-2.75, 3.73, 7.21], [6.4, 4.98, 7.97], [-0.92, 2.61, 8.32], [4.57, 6.3, 9.24], [-2.75, 3.97, 9.5], [-0.92, 0.81, 10.34], [-0.91, 3.32, 10.62], [-2.74, 2.22, 11.44], [-2.74, 4.62, 11.87], [-0.91, 0.95, 12.64], [-0.91, 3.22, 12.92], [4.57, 6.37, 13.83], [-2.74, 3.84, 14.11], [6.4, 4.98, 14.9], [-0.93, 2.58, 15.32], [4.55, 6.23, 16.13], [-2.77, 4.0, 16.4], [-0.9, 0.88, 17.29], [-0.93, 3.37, 17.5], [-2.81, 2.19, 18.36], [-2.7, 4.58, 18.84], [-0.77, 0.8, 19.59], [-1.05, 2.98, 19.69], [-4.33, 3.9, 31.17], [-2.05, 4.48, 31.22], [0.21, 5.08, 31.35], [-0.7, 6.3, 30.74], [-0.84, 8.51, 30.4], [-5.8, 4.34, 30.48], [-4.94, 5.48, 29.11], [-0.17, 4.56, 29.05], [-0.26, 6.84, 29.03], [-1.26, 7.94, 28.22], [1.12, 8.66, 28.15], [1.04, 1.34, 28.05], [-0.56, 4.05, 26.81], [-0.65, 6.33, 26.73], [1.73, 7.05, 26.69], [0.73, 8.14, 25.88], [0.66, 0.85, 25.82], [-1.88, 4.73, 25.73], [-1.05, 5.84, 24.5], [1.35, 6.52, 24.42], [-6.05, 4.02, 24.34], [0.25, 0.31, 23.54], [-2.26, 4.22, 23.46], [-2.37, 6.5, 23.42], [0.96, 5.99, 22.2], [0.84, 8.25, 22.12], [-4.08, 4.14, 21.94], [-5.21, 5.16, 21.14], [-2.77, 5.98, 21.23], [-0.42, 6.6, 21.32], [0.55, 0.7, 31.17], [-4.49, 6.08, 31.22], [-2.23, 6.68, 31.35], [4.18, 3.1, 30.74], [4.04, 5.31, 30.4], [-0.93, 1.15, 30.48], [-0.06, 2.28, 29.11], [-2.61, 6.16, 29.05], [4.62, 3.64, 29.03], [3.62, 4.75, 28.22], [6.0, 5.46, 28.15], [-1.39, 2.94, 28.05], [-3.0, 5.65, 26.81], [4.23, 3.13, 26.73], [-0.71, 8.64, 26.69], [5.6, 4.94, 25.88], [-1.78, 2.45, 25.82], [-4.31, 6.33, 25.74], [3.85, 2.62, 24.51], [-1.13, 8.12, 24.41], [-1.19, 0.83, 24.33], [-2.2, 1.93, 23.51], [-4.67, 5.8, 23.49], [2.54, 3.3, 23.46], [-1.56, 7.61, 22.16], [5.71, 5.07, 22.1], [0.74, 0.92, 22.0], [-0.22, 2.06, 21.24], [2.03, 2.67, 21.38], [4.42, 3.47, 21.04], [-1.89, 2.3, 31.17], [0.39, 2.89, 31.22], [2.65, 3.48, 31.35], [1.74, 4.7, 30.74], [1.6, 6.91, 30.4], [-3.36, 2.75, 30.48], [-2.5, 3.88, 29.11], [2.27, 2.96, 29.05], [2.18, 5.24, 29.03], [1.18, 6.34, 28.22], [3.56, 7.06, 28.15], [-3.83, 4.54, 28.05], [1.88, 2.45, 26.81], [1.79, 4.73, 26.73], [4.17, 5.45, 26.69], [3.17, 6.54, 25.88], [-4.22, 4.05, 25.82], [0.56, 3.13, 25.75], [1.41, 4.22, 24.52], [3.77, 4.91, 24.42], [-3.61, 2.43, 24.35], [-4.6, 3.52, 23.52], [0.15, 2.62, 23.53], [0.1, 4.91, 23.49], [3.36, 4.36, 22.17], [3.25, 6.65, 22.12], [-1.73, 2.57, 21.87], [-2.7, 3.64, 20.9], [-0.28, 4.39, 21.39], [1.97, 4.93, 21.18]], "relaxed_positions_A": [[-2.75, 6.2, 7.05], [4.57, 3.73, 7.21], [-0.92, 4.98, 7.97], [-0.92, 7.41, 8.32], [-2.75, 6.3, 9.24], [4.57, 3.97, 9.5], [-0.92, 5.61, 10.34], [-0.91, 8.12, 10.62], [-2.74, 7.02, 11.44], [4.57, 4.62, 11.87], [-0.91, 5.75, 12.64], [-0.91, 8.02, 12.92], [-2.74, 6.37, 13.83], [4.57, 3.84, 14.11], [-0.92, 5.0, 14.89], [-0.89, 7.4, 15.35], [-2.73, 6.28, 16.13], [4.62, 3.96, 16.44], [-0.9, 5.67, 17.26], [-0.89, 8.19, 17.7], [-2.75, 7.03, 18.48], [4.7, 4.67, 18.81], [-0.89, 5.95, 19.44], [-1.05, 8.11, 20.15], [0.91, 1.4, 7.05], [0.91, 3.73, 7.21], [-4.58, 4.98, 7.97], [2.74, 2.61, 8.32], [0.91, 1.5, 9.24], [0.91, 3.97, 9.5], [-4.58, 5.61, 10.34], [2.74, 3.32, 10.62], [0.92, 2.22, 11.44], [0.91, 4.62, 11.87], [-4.57, 5.75, 12.64], [2.74, 3.22, 12.92], [0.91, 1.57, 13.83], [0.91, 3.84, 14.11], [-4.57, 4.98, 14.88], [2.75, 2.58, 15.27], [0.92, 1.47, 16.12], [0.89, 3.99, 16.4], [-4.57, 5.63, 17.24], [2.73, 3.22, 17.4], [0.92, 2.21, 18.43], [0.81, 4.64, 18.9], [-4.6, 5.99, 19.4], [2.83, 3.7, 19.54], [0.91, 6.2, 7.05], [0.91, 8.53, 7.21], [2.74, 4.98, 7.97], [2.74, 7.41, 8.32], [0.91, 6.3, 9.24], [0.91, 8.77, 9.5], [2.74, 5.61, 10.34], [-4.57, 3.32, 10.62], [0.92, 7.02, 11.44], [-6.4, 4.62, 11.87], [2.74, 5.75, 12.64], [-4.57, 3.22, 12.92], [0.91, 6.37, 13.83], [0.91, 8.64, 14.11], [2.75, 5.0, 14.92], [2.75, 7.39, 15.36], [0.95, 6.27, 16.14], [0.93, 8.77, 16.42], [2.73, 5.52, 17.37], [-4.55, 3.36, 17.67], [0.94, 7.02, 18.44], [-6.34, 4.58, 18.8], [2.76, 6.04, 19.58], [-4.55, 3.47, 20.09], [4.57, 6.2, 7.05], [-2.75, 3.73, 7.21], [6.4, 4.98, 7.97], [-0.92, 2.61, 8.32], [4.57, 6.3, 9.24], [-2.75, 3.97, 9.5], [-0.92, 0.81, 10.34], [-0.91, 3.32, 10.62], [-2.74, 2.22, 11.44], [-2.74, 4.62, 11.87], [-0.91, 0.95, 12.64], [-0.91, 3.22, 12.92], [4.57, 6.37, 13.83], [-2.74, 3.84, 14.11], [6.4, 5.0, 14.91], [-0.93, 2.6, 15.33], [4.55, 6.23, 16.14], [-2.77, 4.0, 16.42], [-0.89, 0.87, 17.3], [-0.94, 3.38, 17.54], [-2.79, 2.18, 18.37], [-2.68, 4.59, 18.92], [-0.81, 0.81, 19.6], [-1.02, 2.99, 19.74], [-4.33, 3.88, 31.24], [-2.05, 4.46, 31.29], [0.21, 5.05, 31.42], [-0.7, 6.27, 30.81], [-0.84, 8.48, 30.47], [-5.8, 4.32, 30.55], [-4.94, 5.45, 29.18], [-0.17, 4.54, 29.12], [-0.26, 6.82, 29.1], [-1.26, 7.92, 28.29], [1.12, 8.63, 28.22], [1.04, 1.32, 28.12], [-0.56, 4.03, 26.88], [-0.65, 6.31, 26.8], [1.73, 7.02, 26.76], [0.72, 8.12, 25.95], [0.66, 0.84, 25.87], [-1.87, 4.72, 25.79], [-1.07, 5.8, 24.56], [1.35, 6.51, 24.49], [-6.07, 3.99, 24.4], [0.23, 0.29, 23.6], [-2.29, 4.2, 23.52], [-2.38, 6.5, 23.48], [0.94, 5.97, 22.25], [0.85, 8.26, 22.18], [-4.11, 4.14, 22.0], [-5.23, 5.15, 21.18], [-2.77, 5.96, 21.28], [-0.44, 6.6, 21.37], [0.55, 0.68, 31.24], [-4.49, 6.06, 31.29], [-2.23, 6.65, 31.42], [4.18, 3.07, 30.81], [4.04, 5.28, 30.47], [-0.93, 1.12, 30.55], [-0.06, 2.25, 29.18], [-2.61, 6.14, 29.12], [4.62, 3.62, 29.1], [3.62, 4.72, 28.29], [6.0, 5.43, 28.22], [-1.39, 2.92, 28.12], [-3.0, 5.63, 26.88], [4.23, 3.11, 26.8], [-0.71, 8.62, 26.76], [5.6, 4.92, 25.95], [-1.78, 2.44, 25.88], [-4.3, 6.32, 25.8], [3.83, 2.59, 24.57], [-1.15, 8.08, 24.47], [-1.21, 0.8, 24.4], [-2.21, 1.92, 23.59], [-4.69, 5.8, 23.56], [2.53, 3.28, 23.52], [-1.6, 7.6, 22.22], [5.7, 5.07, 22.18], [0.72, 0.92, 22.05], [-0.25, 2.06, 21.3], [2.0, 2.66, 21.42], [4.39, 3.47, 21.08], [-1.89, 2.28, 31.24], [0.39, 2.86, 31.29], [2.65, 3.45, 31.42], [1.74, 4.67, 30.81], [1.6, 6.88, 30.47], [-3.36, 2.72, 30.55], [-2.5, 3.85, 29.18], [2.27, 2.94, 29.12], [2.18, 5.22, 29.1], [1.18, 6.32, 28.29], [3.56, 7.03, 28.22], [-3.83, 4.52, 28.12], [1.88, 2.43, 26.88], [1.79, 4.71, 26.8], [4.17, 5.42, 26.76], [3.17, 6.53, 25.96], [-4.21, 4.04, 25.89], [0.57, 3.12, 25.81], [1.39, 4.19, 24.59], [3.75, 4.88, 24.49], [-3.63, 2.4, 24.41], [-4.61, 3.51, 23.59], [0.14, 2.61, 23.61], [0.11, 4.91, 23.54], [3.33, 4.34, 22.24], [3.24, 6.62, 22.18], [-1.75, 2.57, 21.96], [-2.72, 3.62, 20.96], [-0.3, 4.38, 21.44], [1.96, 4.93, 21.23]], "largest_force_eV_per_A": 0.026}, "notes_on_the_results": {"warnings": ["Co₂Si relaxed to a volume 6% under that of the measured structure from which it started."]}, "run_times": ["structure search with the learned potential PET-MAD and D3 (186 atoms): 245 s on 16 vCPUs (Intel Xeon).", "r²SCAN+rVV10 relaxation of a slab in our DFT code, 3 runs (90 to 186 atoms): 128 to 589 s each on 16 vCPUs (Intel Xeon).", "r²SCAN+rVV10 single point of a slab in our DFT code, 3 runs (90 to 186 atoms): 45 to 385 s each on 16 vCPUs (Intel Xeon)."]}